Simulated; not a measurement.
{"formula": "FrCmTe4", "space_group": "P4/nbm", "property": "band gap", "method": {"name": "HSE06, without phonons or spin–orbit coupling, but for the values that name the coupling", "program": "dft", "known_error": "We have no test on such magnets, and in our tests on four magnetic dioxides of actinides HSE06 missed the measured gap by 0.3 eV on average."}, "notes": ["Whether the gap is direct is judged in the zone of the magnetic cell, which is twice as large as the crystal's primitive cell and folds its bands.", "That is with the moments along c, and is only an estimate, since a magnet's band edges may be other states in the two methods.", "The remaining notes are on the crystal's structure and ground state.", "Nearly all the compounds of Cm and Fr from which the hull is built are copies of like elements' compounds, so a missing competing phase is likelier than usual.", "r²SCAN+rVV10 can choose the wrong magnetic order, or give one to a crystal that really has none."], "caution": "The crystal's structure or ground state is in some doubt; see the notes after the results.", "structure": {"origin_choice": 2, "cell": {"a": 6.912, "c": 9.616}, "sites": [["Fr", "2a", 0.25, 0.25, 0], ["Cm", "2b", 0.25, 0.25, 0.5], ["Te", "8m", 0.1069, 0.8931, 0.3075]], "relaxed_in": "r²SCAN+rVV10", "starting_structure": "a guess, made by putting other elements into another crystal's structure, with its cell estimated from like compounds, by learned potentials and a fit to DFT's volumes"}, "values": {"band_gap_eV": 0.83, "gap_type": "indirect", "least_direct_gap_eV": 0.99, "band_gap_with_spin_orbit_eV": 0.74}, "ground_state": {"method": "r²SCAN+rVV10", "program": "dft", "energy_above_hull_meV_per_atom": 0, "band_gap_eV": 0.55, "band_gap_with_spin_orbit_eV": 0.46, "magnetic_order": "antiferromagnetic"}, "notes_on_the_results": {"notes": ["The gap with spin–orbit coupling is HSE06's, less the 0.09 eV that the coupling takes from the gap in r²SCAN+rVV10 on this structure.", "The coupling changes the ground state's gap by at most a third, and on average narrows its direct gaps by under a third of the least one, so the bands are taken not to be inverted by it.", "The remaining notes are on the crystal's structure and ground state.", "The ground state's band edges weren't searched for again with spin–orbit coupling, so its gap with that may be too wide."]}, "run_times": {"this_property": ["HSE06 single point with band energies, 2 runs (24 atoms, 4 k-points, bands at 2 k-points, spin-polarised): 8.2 to 9.0 min each on 32 vCPUs (Intel Xeon).", "PBEsol+U single point, 2 runs (24 atoms, 4 k-points, spin-polarised): 69 to 70 s each on 4 vCPUs (Intel Xeon).", "PBEsol+U search for the lowest filling of the orbitals (24 atoms, 4 k-points, spin-polarised, light settings): 50 s on 4 vCPUs (Intel Xeon).", "Together these used 9.3 vCPU-hours."]}}